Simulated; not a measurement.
{"formula": "Ag3SnI2F6", "space_group": "C2/m", "property": "Bader charges", "method": {"name": "r²SCAN, with Bader's analysis of the density", "program": "our DFT code", "known_error": "In our tests on over 100 crystals, our DFT code's and VASP's mean charges of an element differed by 0.01 e in the median, and by about 0.3 e at most, in perchlorates, where our DFT code's match a calculation with all the electrons."}, "notes": ["Sites are numbered by element in the order of the structure's list, and are given only where an element's atoms differ by 0.05 e or more.", "A Bader charge is not an oxidation state: in a salt it's usually smaller, and in an alloy it also counts how the atoms share the space.", "Our own script averages the atoms' charges, and gives any maximum of the density on a bond between two like atoms of a non-metal or metalloid to those atoms.", "Electrons between the atoms, as in an electride, count as an atom's unless the density has a maximum there.", "The values leave out spin–orbit coupling.", "The remaining notes are on the crystal's structure and ground state.", "Without a U, r²SCAN can turn an insulating oxide or halide with moments into a metal.", "r²SCAN can give a metal moments that are too large, or that the real one lacks, and can choose the wrong order."], "caution": "The crystal's structure or ground state is in some doubt; see the notes after the results.", "structure": {"cell": {"a": 13.69, "b": 6.613, "c": 5.216, "beta": 89.09}, "sites": [["Ag", "2a", 0, 0, 0], ["Ag", "4f", 0.25, 0.25, 0.5], ["Sn", "2d", 0, 0.5, 0.5], ["I", "4i", 0.1948, 0, 0.1152], ["F", "4i", 0.3731, 0, 0.6873], ["F", "8j", 0.0549, 0.2844, 0.7197]], "relaxed_in": "r²SCAN", "starting_structure": "a calculated one from the Alexandria database"}, "values": {"mean_charges_e": {"Ag": 0.65, "Sn": 2.82, "I": -0.1, "F": -0.76}, "charges_of_unlike_sites_e": {"Ag1": 0.77, "Ag2": 0.59}, "mean_basin_volumes_Å3": {"Ag": 19.9, "Sn": 9.5, "I": 35.9, "F": 15.7}}, "ground_state": {"method": "r²SCAN", "program": "our DFT code", "energy_above_hull_meV_per_atom": 22, "magnetic_order": "ferromagnetic", "kind_of_order_is_decided_in_this_method": false}, "notes_on_the_results": {"notes": ["The remaining notes are on the crystal's structure and ground state.", "The magnetic order is undecided, since a rougher run with opposed spins, which are slight within the atomic spheres, ended near or below parallel spins and wasn't followed up.", "The ground state's Fermi level lies about 0.4 eV below a gap of about 2.2 eV, with 1 hole between them for every 12 atoms."]}, "run_times": {"this_property": ["Our DFT code, r²SCAN single point with Bader charges (12 atoms, 384 k-points, spin-polarised): 30 s on 16 vCPUs (AMD EPYC)."]}}